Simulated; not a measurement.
{"formula": "Cs2Au3H6", "space_group": "C2/m", "property": "Bader charges", "method": {"name": "r²SCAN, with Bader's analysis of the density", "program": "our DFT code", "known_error": "In our tests on over 100 crystals, our DFT code's and VASP's mean charges of an element differed by 0.01 e in the median, and by about 0.3 e at most, in perchlorates, where our DFT code's match a calculation with all the electrons."}, "notes": ["Sites are numbered by element in the order of the structure's list, and are given only where an element's atoms differ by 0.05 e or more.", "A Bader charge is not an oxidation state: in a salt it's usually smaller, and in an alloy it also counts how the atoms share the space.", "Our own script averages the atoms' charges, and gives any maximum of the density on a bond between two like atoms of a non-metal or metalloid to those atoms.", "Electrons between the atoms, as in an electride, count as an atom's unless the density has a maximum there.", "The values leave out spin–orbit coupling."], "structure": {"cell": {"a": 12.226, "b": 4.929, "c": 7.97, "beta": 105.43}, "sites": [["Cs", "4i", 0.3166, 0, 0.2682], ["Au", "2a", 0, 0, 0], ["Au", "4i", 0.4222, 0, 0.8437], ["H", "4i", 0.0107, 0, 0.46], ["H", "4i", 0.1083, 0, 0.9153], ["H", "4i", 0.3278, 0, 0.6522]], "relaxed_in": "r²SCAN", "starting_structure": "a calculated one from the Alexandria database"}, "values": {"mean_charges_e": {"Cs": 0.82, "Au": -0.17, "H": -0.19}, "charges_of_unlike_sites_e": {"Au1": -0.02, "Au2": -0.24, "H1": -0.01, "H2": -0.27, "H3": -0.29}, "mean_basin_volumes_Å3": {"Cs": 39.3, "Au": 28.7, "H": 10.8}}, "ground_state": {"method": "r²SCAN", "program": "our DFT code", "energy_above_hull_meV_per_atom": 48, "magnetic_order": "none"}, "notes_on_the_results": {"notes": ["The remaining notes are on the crystal's structure and ground state.", "The crystal's relaxation began in space group C2/c with 22 atoms in the primitive cell, and ended within 0.03 Å of the higher symmetry of space group C2/m."]}, "run_times": {"this_property": ["Our DFT code, r²SCAN single point with Bader charges (11 atoms, 432 k-points): 17 s on 16 vCPUs (Intel Xeon)."]}}